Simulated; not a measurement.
{"formula": "La5BiSb4", "space_group": "Immm", "property": "Bader charges", "method": {"name": "r²SCAN+rVV10, with Bader's analysis of the density", "program": "our DFT code", "known_error": "In our tests on over 100 crystals, our DFT code's and VASP's mean charges of an element differed by 0.01 e in the median, and by about 0.3 e at most, in perchlorates, where our DFT code's match a calculation with all the electrons."}, "notes": ["A Bader charge is not an oxidation state: in a salt it's usually smaller, and in an alloy it also counts how the atoms share the space.", "Our own script averages the atoms' charges, and gives any maximum of the density on a bond between two like atoms of a non-metal or metalloid to those atoms.", "Electrons between the atoms, as in an electride, count as an atom's unless the density has a maximum there.", "The values leave out spin–orbit coupling."], "structure": {"cell": {"a": 4.631, "b": 6.549, "c": 23.159}, "sites": [["La", "2a", 0, 0, 0], ["La", "4i", 0, 0, 0.1997], ["La", "4i", 0, 0, 0.3982], ["Bi", "2d", 0.5, 0, 0.5], ["Sb", "4j", 0.5, 0, 0.1], ["Sb", "4j", 0.5, 0, 0.2993]], "relaxed_in": "r²SCAN+rVV10", "starting_structure": "a calculated one from the Alexandria database"}, "values": {"mean_charges_e": {"La": 1.59, "Bi": -1.52, "Sb": -1.61}, "mean_basin_volumes_Å3": {"La": 24.6, "Bi": 46.4, "Sb": 45.4}}, "ground_state": {"method": "r²SCAN+rVV10", "program": "our DFT code", "energy_above_hull_meV_per_atom": 1, "magnetic_order": "none"}, "notes_on_the_results": {"notes": ["The remaining notes are on the crystal's structure and ground state.", "Spin–orbit coupling takes the ground state's density of states at the Fermi level from 0.08 to 0.11 per eV per atom."]}, "run_times": {"this_property": ["Our DFT code, r²SCAN+rVV10 single point with Bader charges (10 atoms, 288 k-points): 25 s on 16 vCPUs (AMD EPYC)."]}}